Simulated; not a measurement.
{"formula": "BiNiSe", "space_group": "P2_13", "property": "phonon-limited electrical resistivity", "method": {"name": "Harmonic phonons and their coupling to the electrons by linear response in PBEsol, with spin–orbit coupling, and then the Boltzmann equation, whose result our own script scales to the converged plasma energy", "program": "dft", "known_error": "In our tests on 16 heavy metals it gave 0.6 to 1.3 times the measured resistivities, and typically 0.85 times."}, "notes": ["The mesh of phonons stands for a supercell 12 Å wide. The electrons' smearing of 0.4 eV, with which the phonons were calculated, can hide a weak charge-density wave. For the sums over the Fermi surface, the phonons and their coupling were interpolated onto a much denser mesh.", "The wire is a square one along an edge of the cubic cell, whose walls scatter every electron diffusely. Wires in other directions may differ: in our two tests on cubic metals, they gave up to 7% more in NiAl, and about twice as much in ReO₃.", "In our tests on 19 superconductors, which were without spin–orbit coupling, λ in PBEsol missed the value inferred from experiment by a factor of 1.4 on average.", "It's in PBEsol since we don't run r²SCAN's linear response with spin–orbit coupling."], "caution": "Some of these results are doubtful; see the notes after them.", "values": {"resistivity_300K_microohm_cm": 45, "resistivity_rise_300K_percent_per_K": 0.36, "resistivity_77K_microohm_cm": 7.8, "resistivity_of_8nm_wire_along_best_of_three_axes_300K_microohm_cm": 81, "current_weighted_mean_free_path_300K_nm": 5.8, "drude_lifetime_300K_fs": 14, "electronic_thermal_conductivity_by_wiedemann_franz_300K_W_per_m_K": 16, "plasma_energy_eV": 2.8, "root_mean_square_fermi_speed_1e6_m_per_s": 0.32, "states_of_both_spins_at_fermi_level_per_eV_per_atom": 0.58, "electron_phonon_coupling_lambda": 0.32, "transport_electron_phonon_coupling": 0.31, "phonon_energy_below_which_half_of_the_transport_coupling_lies_meV": 15, "phonon_energy_below_which_half_of_the_resistivity_at_77K_lies_meV": 11}, "structure": {"cell": {"a": 6.219}, "sites": [["Bi", "4a", 0.1149, 0.1149, 0.1149], ["Ni", "4a", 0.7676, 0.7676, 0.7676], ["Se", "4a", 0.3746, 0.3746, 0.3746]], "relaxed_in": "r²SCAN", "starting_structure": "a calculated one from the Materials Project"}, "ground_state": {"method": "r²SCAN", "program": "dft", "energy_above_hull_meV_per_atom": 15, "magnetic_order": "none"}, "notes_on_the_results": {"notes": ["The values aren't for the structure given, but for the one to which it relaxes again in PBEsol without spin–orbit coupling, where its volume is 3.4% smaller.", "The density of states is averaged over much less than 0.1 eV, and a mean over that range differs from it.", "In μΩ cm, the resistivity is 1207 times the transport coupling, λ_tr, over the square of the plasma energy in eV, times 0.97 for how fully 300 K excites the phonons, and times 0.96 for the rest: the current favours the states that scatter least, and the bands change within kT of the Fermi level. The rise with temperature and the value at 77 K are by Ziman's formula, which at 77 K lay 10 to 80% above the full Boltzmann equation in our tests.", "The mean free path isn't scaled to the converged plasma energy, and its convergence with the mesh for the Fermi surface wasn't checked. With an eighth of the points on the mesh for the Fermi surface, the resistivity comes out within 1%, and the wire's differs by 1%. The full mesh's density of states is within 3% of the converged one. The phonons' own mesh wasn't refined."]}, "run_times": {"this_property": ["PBEsol single point, 2 runs (12 atoms): 8 s (54 k-points) and 32 s (432 k-points) on 4 vCPUs (Intel Xeon).", "PBEsol relaxation (12 atoms, 250 k-points, 6 steps): 29 s on 4 vCPUs (Intel Xeon).", "PBEsol+SOC DFPT electron–phonon coupling with its ground state, Boltzmann resistivity and Eliashberg equations (12 atoms, 6×6×6 k-mesh, 2×2×2 q-mesh, 14×14×14 fine k- and q-mesh): 37 min on 60 vCPUs (Intel Xeon).", "Together these used 37 vCPU-hours."]}}